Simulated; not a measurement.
{"formula": "Ba5AgZn2", "space_group": "I4/mcm", "property": "relaxed structure and formation energy", "method": {"name": "r²SCAN", "program": "dft", "known_error": "On alloys and other crystals with few anions or none in our tests, it missed measured formation enthalpies by 0.05 eV per atom and volumes by 1.5% on average. Its competing phases and elements may have used any of our builds. Put on one zero, their energies agreed within 0.13 meV per atom in nine of ten, but about one magnetic run in fifty ended in another state."}, "notes": ["A learned potential took the relaxation's first steps, and DFT finished it. No distortion of lower symmetry was looked for, except any that an order of spins or orbitals brings, so the crystal may be unstable against one.", "The hull is built from a list of measured and predicted phases of these elements, in the same method. Most of those were relaxed by a learned potential and then loosely by DFT, which in a few left the potential's cell as it was.", "In our tests the cohesive energies of 22 transition metals missed by 0.4 eV per atom on average, and a compound carries its elements' errors in proportion.", "The states at the Fermi level are averaged over about 0.1 eV.", "A label such as Ba1 counts that element's sites, in the structure's order.", "The formation energy is relative to bcc Ba, fcc Ag and hcp Zn.", "Our list of phases has no other structure of this formula, so none was compared."], "caution": "Some of these results are doubtful; see the notes after them.", "structure": {"cell": {"a": 8.372, "c": 18.606}, "sites": [["Ba", "4c", 0, 0, 0], ["Ba", "16l", 0.1811, 0.6811, 0.1466], ["Ag", "4a", 0, 0, 0.25], ["Zn", "8h", 0.3962, 0.8962, 0]], "relaxed_in": "r²SCAN", "before_relaxation": {"source": "a calculated one from the Alexandria database", "space_group": "I4/mcm", "cell": {"a": 8.455, "c": 18.581}, "sites": [["Ba", "4c", 0, 0, 0], ["Ba", "16l", 0.1769, 0.6769, 0.1474], ["Ag", "4a", 0, 0, 0.25], ["Zn", "8h", 0.3925, 0.8925, 0]]}}, "values": {"formation_energy_eV_per_atom": -0.136, "energy_above_hull_meV_per_atom": 42, "cohesive_energy_eV_per_atom": 2.14, "band_gap_eV": 0.0, "states_at_fermi_level_per_eV_per_atom": 0.93, "unenhanced_sommerfeld_coefficient_mJ_per_K2_per_mol_of_atoms": 2.19, "density_g_per_cm3": 4.71, "volume_Å3_per_atom": 40.75, "magnetic_order": "ferromagnetic", "kind_of_order_is_decided_in_this_method": false, "net_moment_μB_per_formula_unit": 0.27, "dimensions_of_bonding": 3, "is_polar": false, "nearest_neighbours_Å": {"Zn–Zn": 2.46, "Ba–Zn": 3.43, "Ba–Ag": 3.62}, "neighbours": {"Ba1": "4 Zn at 3.43 Å and 8 Ba at 4.11 Å", "Ba2": "2 Ag at 3.62 Å, 3 Zn (2 at 3.68 and 1 at 3.73 Å) and 8 Ba at 4.11 to 4.34 Å", "Ag": "8 Ba at 3.62 Å", "Zn": "1 Zn at 2.46 Å and 8 Ba (2 at 3.43, 4 at 3.68 and 2 at 3.73 Å)"}, "lowest_mixture_of_other_formulas": [{"formula": "Ba2Zn", "space_group": "I4/mmm", "share_of_atoms": 0.75, "formation_energy_eV_per_atom": -0.149, "structure_is_from": "the Materials Project"}, {"formula": "BaAg", "space_group": "Pnma", "share_of_atoms": 0.25, "formation_energy_eV_per_atom": -0.267, "structure_is_from": "the Materials Project"}], "energy_above_that_mixture_meV_per_atom": 42}, "notes_on_the_results": {"notes": ["The magnetic order is undecided, since a rougher run with opposed spins, which are slight within the atomic spheres, ended near or below parallel spins and wasn't followed up. DFT often gives a metal weak moments that the real one lacks, so this one's may not be real."]}, "run_times": {"relaxation_and_ground_state": ["The learned potential PET-MAD, first guess at the structure, which DFT may not use (16 atoms): 12 s on 4 vCPUs (AMD EPYC).", "r²SCAN single point, 2 runs (16 atoms): 11 s (75 k-points, light settings) and 45 s (16 k-points, spin-polarised) on 4 vCPUs.", "r²SCAN single point, 9 runs (spin-polarised, light settings): from 16 s to 2.4 min (both of those: 16 atoms, 75 k-points) on 16 vCPUs, summing to 8.9 min.", "r²SCAN relaxation, 4 runs (16 atoms, spin-polarised): from 54 s (75 k-points, 2 steps) to 2.7 min (75 k-points, 8 steps) on 16 vCPUs (Intel Xeon), summing to 6.7 min.", "r²SCAN single point with band energies (16 atoms, 147 k-points, bands at 61 k-points, spin-polarised): 45 s on 16 vCPUs (AMD EPYC).", "Together these used 4.4 vCPU-hours."]}}